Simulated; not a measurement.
{"formula": "C10H14CuIS2", "space_group": "C2/m", "property": "refractive index and optical absorption", "method": {"name": "r²SCAN+rVV10 by independent particles, moved to HSE06's gap, without excitons, local fields, phonons or spin–orbit coupling", "program": "dft", "known_error": "In our tests on 54 crystals with direct gaps over 1.2 eV, it missed the refractive index measured below the gap by 3% on average, while Abbe numbers were about a quarter too high, and absorption near the edge was often only half the measured."}, "notes": ["Local fields would lower the index and the absorption most for light polarised perpendicular to its layers. In our tests on four layered semiconductors, that index less the one within the layers was 0.2 to 0.6 too high, so a large birefringence may be half the real one, and a small one many times too small or of the wrong sign. If p, d or f levels of I form a band edge, spin–orbit coupling mixes them, which can brighten a weak or forbidden transition, though not one that parity forbids, and can shrink the spread between polarisations.", "The onsets share the error of HSE06's gap. In our tests on 80 compounds of Cu or Ag, HSE06 missed the measured gap by 0.35 eV on average, and was usually too narrow.", "Coordinates of k are in the reciprocal axes of the conventional cell.", "The remaining notes are on the crystal's structure and ground state.", "r²SCAN binds monovalent Cu in halides too weakly against divalent Cu and the metal, by 0.3 to 0.5 eV for each Cu atom in our tests against measurement. So it makes the real CuCl, CuBr and CuI unstable, and halides with less Cu too stable.", "r²SCAN+rVV10 puts Cu's and Ag's filled d levels too high, so such a compound's gap is typically 0.6 to 1.1 eV too narrow, and can close."], "caution": "Some of these results are doubtful; see the notes after them.", "values": {"refractive_index_at_long_wavelengths": 1.83, "electronic_permittivity": 3.35, "refractive_index_at_589_nm": 1.88, "refractive_index_at_589_nm_by_polarisation": {"at 28° from a": 1.78, "at 45° from c": 1.89, "along b": 1.97}, "birefringence_at_long_wavelengths": 0.158, "birefringence_at_589_nm": 0.187, "abbe_number": 21, "onset_of_direct_absorption_at_1_per_μm_eV": 3.29, "onset_above_band_gap_eV": 0.05, "onset_of_direct_absorption_at_10_per_μm_eV": 5.1, "direct_absorption_at_589_nm_per_μm": 0, "efficiency_of_an_ideal_solar_cell_0.5_μm_thick_by_direct_absorption_percent": 2.1}, "structure": {"cell": {"a": 8.584, "b": 21.054, "c": 7.306, "beta": 107.28}, "sites": [["Cu", "4g", 0, 0.0632, 0], ["C", "8j", 0.1523, 0.2532, 0.811], ["C", "8j", 0.1682, 0.3687, 0.3705], ["C", "8j", 0.1731, 0.1955, 0.9089], ["C", "8j", 0.2289, 0.3077, 0.9015], ["C", "8j", 0.2392, 0.0877, 0.724], ["H", "8j", 0.0742, 0.3963, 0.4075], ["H", "8j", 0.0767, 0.255, 0.663], ["H", "8j", 0.1085, 0.3307, 0.2734], ["H", "8j", 0.182, 0.4346, 0.1463], ["H", "8j", 0.1773, 0.0502, 0.6256], ["H", "8j", 0.213, 0.3528, 0.826], ["H", "8j", 0.2489, 0.3477, 0.501], ["S", "8j", 0.0717, 0.1271, 0.7863], ["I", "4i", 0.2539, 0, 0.2163]], "relaxed_in": "r²SCAN+rVV10", "starting_structure": "a measured one from the Crystallography Open Database"}, "ground_state": {"method": "r²SCAN+rVV10", "program": "dft", "energy_above_hull_meV_per_atom": 94, "magnetic_order": "none"}, "notes_on_the_results": {"notes": ["Every transition is moved up by 1.07 eV, which makes the least direct gap 3.29 eV, as in HSE06. The band gap in HSE06 is 3.24 eV, and without phonons nothing is absorbed between the two.", "The transition across r²SCAN+rVV10's least direct gap, at a point near k = (0.08, 1, −0.2), is weak: its Kane energy 2|p|²/m is 0.07 eV, as a mean over polarisations. The first transition at that point whose mean Kane energy is 1 eV or more lies 2.49 eV higher.", "Some polarisation reaches 1 per μm at 3.29 eV, and at 3.75 eV all of them do, a spread of 0.46 eV. The first polarisation lies along b and the last at 28° from c, 90° apart.", "Up to 10 eV, the mean ε₂, smoothed, has peaks of 0.61 at 4.1 eV, 5.6 at 5.9 eV, 5.1 at 6.3 eV and 2.8 at 7.7 eV.", "Spin–orbit coupling, which is left out, narrows the least direct gap by 0.08 eV, and may move the onsets by as much.", "The remaining notes are on the crystal's structure and ground state.", "Its volume ends 8% smaller than in the measured structure from which it began. The calculation leaves out thermal and zero-point expansion."]}, "run_times": {"this_property": ["HSE06 single point with band energies (56 atoms, 20 k-points, bands at 5 k-points): 56 s on 32 vCPUs (AMD EPYC).", "r²SCAN+rVV10 single point with independent-particle optics, 2 runs (56 atoms, 32 k-points): 33 s (1 k-point for the optics, 75 empty bands) and 6.5 min (146 empty bands) on 16 vCPUs (AMD EPYC).", "Together these used 2.4 vCPU-hours."]}}